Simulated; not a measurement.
{"formula": "Y2PdAu", "space_group": "P4/mmm", "property": "relaxed structure and formation energy", "method": {"name": "r²SCAN", "program": "our DFT code", "known_error": "On alloys and other crystals with few anions or none in our tests, it missed measured formation enthalpies by 0.05 eV per atom and volumes by 1.5% on average. Its competing phases and elements may have used any of our builds. Put on one zero, their energies agreed within 0.13 meV per atom in nine of ten, but about one magnetic run in fifty ended in another state."}, "notes": ["A learned potential took the relaxation's first steps, and DFT finished it. No distortion of lower symmetry was looked for, except any that an order of spins or orbitals brings, so the crystal may be unstable against one.", "The values with spin–orbit coupling rest on a further run, with no atom moved. All the others leave it out. In our tests on six compounds, our DFT code and VASP differed by 0.01 eV per atom on average in the coupling's effect on the formation energy.", "The hull is built from a list of measured and predicted phases of these elements, in the same method. Most of those were relaxed by a learned potential and then loosely by DFT, which in a few left the potential's cell as it was.", "In our tests the cohesive energies of 22 transition metals missed by 0.4 eV per atom on average, and a compound carries its elements' errors in proportion.", "The states at the Fermi level are averaged over about 0.1 eV.", "The formation energy is relative to hcp Y (ferromagnetic in r²SCAN, unlike the real metal; the moments lower that metal by about 40 meV per Y atom), fcc Pd (ferromagnetic in r²SCAN, unlike the real metal; the moments lower that metal by about 10 meV per Pd atom) and fcc Au."], "values": {"formation_energy_eV_per_atom": -0.894, "energy_above_hull_meV_per_atom": 48, "cohesive_energy_eV_per_atom": 4.84, "band_gap_eV": 0.0, "states_at_fermi_level_per_eV_per_atom": 0.65, "unenhanced_sommerfeld_coefficient_mJ_per_K2_per_mol_of_atoms": 1.54, "density_g_per_cm3": 8.98, "volume_Å3_per_atom": 22.25, "magnetic_order": "none", "formation_energy_with_spin_orbit_eV_per_atom": -0.91, "band_gap_with_spin_orbit_eV": 0.0, "states_at_fermi_level_with_spin_orbit_per_eV_per_atom": 0.63, "dimensions_of_bonding": 3, "is_polar": false, "nearest_neighbours_Å": {"Y–Au": 3.07, "Y–Pd": 3.07}, "neighbours": {"Y": "4 Pd at 3.07 Å, 4 Au at 3.07 Å and 6 Y (4 at 3.54 and 2 at 3.56 Å)", "Pd": "8 Y at 3.07 Å, 4 Au at 3.54 Å and 2 Pd at 3.56 Å", "Au": "8 Y at 3.07 Å, 4 Pd at 3.54 Å and 2 Au at 3.56 Å"}, "lowest_mixture_of_other_formulas": [{"formula": "Y3Pd2Au", "space_group": "P2_1/m", "share_of_atoms": 0.6, "formation_energy_eV_per_atom": -0.936, "structure_is_by_analogy": true}, {"formula": "Y4PdAu3", "space_group": "Pmm2", "share_of_atoms": 0.4, "formation_energy_eV_per_atom": -0.951, "structure_is_from": "Alexandria"}], "energy_above_that_mixture_meV_per_atom": 47}, "structure": {"cell": {"a": 5.003, "c": 3.556}, "sites": [["Y", "2e", 0, 0.5, 0.5], ["Pd", "1a", 0, 0, 0], ["Au", "1c", 0.5, 0.5, 0]], "relaxed_in": "r²SCAN", "before_relaxation": {"source": "a calculated one from the Alexandria database", "space_group": "P4/mmm", "cell": {"a": 5.031, "c": 3.582}, "sites": [["Y", "2e", 0, 0.5, 0.5], ["Pd", "1a", 0, 0, 0], ["Au", "1c", 0.5, 0.5, 0]]}}, "notes_on_the_results": {"notes": ["The crystal lies 48 meV per atom above another structure of this formula, one from Alexandria in space group P2_1/m. That structure has a formation energy of −0.942 eV per atom and 23.2 Å³ per atom, and is listed with 8 atoms in its primitive cell. On its own mesh of k-points, that structure's gap is zero in r²SCAN.", "No lower state came from starting with parallel spins."]}, "run_times": {"relaxation_and_ground_state": ["The learned potential PET-MAD, first guess at the structure, which DFT may not use (4 atoms): 14 s on 4 vCPUs (AMD EPYC).", "Our DFT code, r²SCAN single point, 4 runs (4 atoms): from 8 s (350 k-points, light settings) to 13 s (350 k-points, spin-polarised, light settings) on 4 vCPUs (Intel Xeon), summing to 41 s.", "Our DFT code, r²SCAN relaxation (4 atoms, 432 k-points, 5 steps): 15 s on 4 vCPUs (Intel Xeon).", "Our DFT code, r²SCAN relaxation (4 atoms, 2,420 k-points, 5 steps): 10 s on 16 vCPUs (Intel Xeon).", "Our DFT code, r²SCAN single point with band energies (4 atoms, 504 k-points, bands at 239 k-points): 18 s on 4 vCPUs (Intel Xeon).", "Our DFT code, r²SCAN single point with density of states (4 atoms, 1,728 k-points): 18 s on 4 vCPUs (Intel Xeon).", "Our DFT code, r²SCAN+SOC single point with density of states (4 atoms, 1,728 k-points): 19 s on 16 vCPUs (Intel Xeon).", "Together these used 15 vCPU-minutes."]}}